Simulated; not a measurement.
{"series": "CH3N(C)CH2CH2N(CH2)CH3* → CH3N(C)CH2CH2N(CH)CH3* + H*, on the clean faces of conductors", "what_changes": "the face", "about": "These values are gathered from the members' own records, and the series may have further members that aren't given here. A pair of members is compared in the methods that have both. The methods disagree on it if two put it in opposite orders, each by more than any stated margin, and it's otherwise too close to tell if one is within that margin. Signs are counted likewise. A percentage is null where the mean size is within the margin. Agreement between methods doesn't show that they're right.", "quantities": [{"quantity": "the reaction's energy, in eV", "methods_and_checks": ["Plane-wave PAW DFT. rev-vdW-DF2 made the structures and vibrations, from starts that learned potentials proposed, and r²SCAN+rVV10, optB88-vdW and RPBE are single points on those structures. optB88-vdW is close kin to rev-vdW-DF2, so their agreement shows little, and RPBE has no dispersion, so it binds large fragments too weakly. A star marks what is adsorbed. Each fragment is alone in its cell on a clean face, where a film that grows is crowded and rough. Energies are electronic, with no zero-point energy unless they say so. Against 9 binding energies of H, O and small molecules on Ru, Rh and Ir, derived from measurements, the mean absolute error was 0.33 eV (29% of the mean size) in rev-vdW-DF2, 0.49 (43%) in r²SCAN+rVV10, 0.33 (29%) in optB88-vdW and 0.29 (25%) in RPBE. In rev-vdW-DF2, all of them were too strong. RPBE's error is mostly that of NH₃ and two alkanes, which it binds too weakly or not at all. In rev-vdW-DF2, 7 differences between them of over 0.2 eV (0.61 on average) were 25% off, and 100% had the right sign. So rev-vdW-DF2 missed our pass mark (0.2 eV and 25%, with differences under 50% off and 85% right in sign). Trends between faces are barely tested. No measured case had a halogen, a precursor or a large ligand, or was on Mo or a compound."], "members": [{"member": "CoAl(110)", "rev-vdW-DF2": -0.37, "r²SCAN+rVV10": -0.35, "optB88-vdW": -0.35, "RPBE": -0.35}, {"member": "NiAl(110)", "rev-vdW-DF2": 0.16, "r²SCAN+rVV10": 0.03, "optB88-vdW": 0.21, "RPBE": 0.31}], "agreement": {"margin": 0.05, "all methods but RPBE": {"on_each_member's_sign": {"agree": 1, "disagree": 0, "too_close_to_tell": 1}, "on_each_pair's_order": {"agree": 1, "disagree": 0}}, "all methods": {"on_each_member's_sign": {"agree": 1, "disagree": 0, "too_close_to_tell": 1}, "on_each_pair's_order": {"agree": 1, "disagree": 0}}, "r²SCAN+rVV10 against rev-vdW-DF2": {"on_each_member's_sign": {"agree": 1, "disagree": 0, "too_close_to_tell": 1}, "on_each_pair's_order": {"agree": 1, "disagree": 0}, "mean_difference": -0.055, "mean_absolute_difference_as_percent_of_the_mean_size": 28.3, "mean_absolute_difference_in_changes_between_members_as_percent_of_their_mean_size": 28.3}, "optB88-vdW against rev-vdW-DF2": {"on_each_member's_sign": {"agree": 2, "disagree": 0}, "on_each_pair's_order": {"agree": 1, "disagree": 0}, "mean_difference": 0.035, "mean_absolute_difference_as_percent_of_the_mean_size": 13.2, "mean_absolute_difference_in_changes_between_members_as_percent_of_their_mean_size": 5.7}, "RPBE against rev-vdW-DF2": {"on_each_member's_sign": {"agree": 2, "disagree": 0}, "on_each_pair's_order": {"agree": 1, "disagree": 0}, "mean_difference": 0.085, "mean_absolute_difference_as_percent_of_the_mean_size": 32.1, "mean_absolute_difference_in_changes_between_members_as_percent_of_their_mean_size": 24.5}}}, {"quantity": "the barrier, as the rise from the reactants to the highest of them, the top and the products, in eV", "methods_and_checks": ["Plane-wave PAW DFT. rev-vdW-DF2 made the structures and vibrations, from starts that learned potentials proposed, and r²SCAN+rVV10, optB88-vdW and RPBE are single points on those structures. optB88-vdW is close kin to rev-vdW-DF2, so their agreement shows little, and RPBE has no dispersion, so it binds large fragments too weakly. A star marks what is adsorbed. Each fragment is alone in its cell on a clean face, where a film that grows is crowded and rough. Energies are electronic, with no zero-point energy unless they say so. Against 15 barriers of small molecules on Ru, Rh, Ir and NiAl, derived from measurements (three are those of functionals that match molecular beams, one of them RPBE), the mean absolute error was 0.41 eV (46% of the mean size) in rev-vdW-DF2, 0.50 (55%) in r²SCAN+rVV10, 0.35 (39%) in optB88-vdW and 0.16 (18%) in RPBE. On average rev-vdW-DF2 put the 7 from the gas 0.56 eV (77%) too low, the 5 splittings on the surface 0.29 eV (31%) too low and the 3 recombinations 0.28 eV (22%) too high. In rev-vdW-DF2, 29 differences between them of over 0.2 eV (0.87 on average) were 58% off, and 86% had the right sign. So rev-vdW-DF2 missed our pass mark (0.2 eV and 25%, with differences under 50% off and 85% right in sign). RPBE met it. Trends between faces are barely tested. No measured case had a halogen, a precursor or a large ligand, or was on Mo or a silicide."], "members": [{"member": "CoAl(110)", "rev-vdW-DF2": 0.23, "r²SCAN+rVV10": 0.24, "optB88-vdW": 0.26, "RPBE": 0.27}, {"member": "NiAl(110)", "rev-vdW-DF2": 0.75, "r²SCAN+rVV10": 0.71, "optB88-vdW": 0.79, "RPBE": 0.9}], "agreement": {"margin": 0.05, "all methods but RPBE": {"on_each_member's_sign": {"agree": 2, "disagree": 0}, "on_each_pair's_order": {"agree": 1, "disagree": 0}}, "all methods": {"on_each_member's_sign": {"agree": 2, "disagree": 0}, "on_each_pair's_order": {"agree": 1, "disagree": 0}}, "r²SCAN+rVV10 against rev-vdW-DF2": {"on_each_member's_sign": {"agree": 2, "disagree": 0}, "on_each_pair's_order": {"agree": 1, "disagree": 0}, "mean_difference": -0.015, "mean_absolute_difference_as_percent_of_the_mean_size": 5.1, "mean_absolute_difference_in_changes_between_members_as_percent_of_their_mean_size": 9.6}, "optB88-vdW against rev-vdW-DF2": {"on_each_member's_sign": {"agree": 2, "disagree": 0}, "on_each_pair's_order": {"agree": 1, "disagree": 0}, "mean_difference": 0.035, "mean_absolute_difference_as_percent_of_the_mean_size": 7.1, "mean_absolute_difference_in_changes_between_members_as_percent_of_their_mean_size": 1.9}, "RPBE against rev-vdW-DF2": {"on_each_member's_sign": {"agree": 2, "disagree": 0}, "on_each_pair's_order": {"agree": 1, "disagree": 0}, "mean_difference": 0.095, "mean_absolute_difference_as_percent_of_the_mean_size": 19.4, "mean_absolute_difference_in_changes_between_members_as_percent_of_their_mean_size": 21.2}}}]}